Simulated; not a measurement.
{"series": "Ions by the loss of L from MnCp(CO)2L (L neutral), in the gas", "what_changes": "the ligand L", "about": "These values are gathered from the members' own records, and the series may have further members that aren't given here. A pair of members is compared in the methods that have both. The methods disagree on it if two put it in opposite orders, each by more than any stated margin, and it's otherwise too close to tell if one is within that margin. Signs are counted likewise. A percentage is null where the mean size is within the margin. Agreement between methods doesn't show that they're right.", "quantities": [{"quantity": "the threshold at 0 K of dissociative ionisation, in eV", "methods_and_checks": ["A threshold is the least energy that an electron has to bring for the parts at rest, with no barrier or resonance calculated, and a negative one means that the step gives out energy. Single points in PySCF, in a triple-zeta basis with diffuse functions (quadruple zeta for CCSD(T)), on ωB97X-D3(BJ) structures, with a shared spin–orbit shift and, unless the value is vertical, zero-point energy. A member may never have been made. Each ion has the lowest form that any start reached. Other isomers weren't searched for, and may lie lower. The check that follows covers only the members that are marked as within it. On 16 measured thresholds of dissociative ionisation (of halomethanes, three hydrides and three carbonyls), ωB97M-V is off by a mean of 0.25 eV (2.1%), which passes the limit of 3% that was set beforehand, as do its trends."], "members": [{"member": "e⁻ + MnCp(C2H4)(CO)2 → MnCp(CO)2⁺ + C2H4 + 2 e⁻ (L = C2H4, ethylene)", "note": "The double hybrid lies 0.70 eV outside the other functionals' range for this value. Either side may be wrong, as where one determinant describes a species badly. The sextet of MnCp(CO)2⁺ lies too close to its quartet to be sure of its spin.", "ωB97M-V": 7.67, "PBE0-D3(BJ)": 7.9, "r²SCAN-D4": 8.6, "B2GP-PLYP-D3(BJ)": 9.3}, {"member": "e⁻ + MnCp(CO)2(N2) → MnCp(CO)2⁺ + N2 + 2 e⁻ (L = N2, dinitrogen)", "note": "It's within the check. The sextet of MnCp(CO)2⁺ lies too close to its quartet to be sure of its spin.", "ωB97M-V": 7.33, "PBE0-D3(BJ)": 7.61, "r²SCAN-D4": 8.4, "B2GP-PLYP-D3(BJ)": 8.85}, {"member": "e⁻ + MnCp(CO)2(CNMe) → MnCp(CO)2⁺ + CNMe + 2 e⁻ (L = CNMe, methyl isocyanide)", "note": "It's within the check. ωB97M-V lies 0.36 eV outside the other functionals' range for this value, so the main value is unsure. In smaller compounds of transition metals where it did so, CCSD(T) usually lay towards the others. The double hybrid lies 0.72 eV outside the other functionals' range for this value. Either side may be wrong, as where one determinant describes a species badly. Its own record has more doubts.", "ωB97M-V": 8.35, "PBE0-D3(BJ)": 8.72, "r²SCAN-D4": 9.47, "B2GP-PLYP-D3(BJ)": 10.19}, {"member": "e⁻ + MnCp(CO)2(PF3) → MnCp(CO)2⁺ + PF3 + 2 e⁻ (L = PF3, trifluorophosphine)", "note": "The double hybrid lies 0.91 eV outside the other functionals' range for this value. Either side may be wrong, as where one determinant describes a species badly. The sextet of MnCp(CO)2⁺ lies too close to its quartet to be sure of its spin.", "ωB97M-V": 8.38, "PBE0-D3(BJ)": 8.66, "r²SCAN-D4": 9.4, "B2GP-PLYP-D3(BJ)": 10.32}, {"member": "e⁻ + MnCp(CO)2(PH3) → MnCp(CO)2⁺ + PH3 + 2 e⁻ (L = PH3, phosphine)", "note": "The double hybrid lies 0.90 eV outside the other functionals' range for this value. Either side may be wrong, as where one determinant describes a species badly. The sextet of MnCp(CO)2⁺ lies too close to its quartet to be sure of its spin.", "ωB97M-V": 7.9, "PBE0-D3(BJ)": 8.19, "r²SCAN-D4": 8.86, "B2GP-PLYP-D3(BJ)": 9.76}, {"member": "e⁻ + MnCp(CO)2(NH3) → MnCp(CO)2⁺ + NH3 + 2 e⁻ (L = NH3, ammine)", "note": "The sextet of MnCp(CO)2⁺ lies too close to its quartet to be sure of its spin.", "ωB97M-V": 7.54, "PBE0-D3(BJ)": 7.65, "r²SCAN-D4": 8.32, "B2GP-PLYP-D3(BJ)": 8.77}, {"member": "e⁻ + MnCp(CO)2(NCMe) → MnCp(CO)2⁺ + MeCN + 2 e⁻ (L = NCMe, acetonitrile)", "note": "The sextet of MnCp(CO)2⁺ lies too close to its quartet to be sure of its spin.", "ωB97M-V": 7.59, "PBE0-D3(BJ)": 7.81, "r²SCAN-D4": 8.53, "B2GP-PLYP-D3(BJ)": 9.02}, {"member": "e⁻ + MnCp(CO)2(OH2) → MnCp(CO)2⁺ + H2O + 2 e⁻ (L = OH2, aqua)", "note": "The sextet of MnCp(CO)2⁺ lies too close to its quartet to be sure of its spin.", "ωB97M-V": 7.09, "PBE0-D3(BJ)": 7.14, "r²SCAN-D4": 7.84, "B2GP-PLYP-D3(BJ)": 8.21}], "agreement": {"margin": 0.05, "all methods": {"on_each_member's_sign": {"agree": 8, "disagree": 0}, "on_each_pair's_order": {"agree": 25, "disagree": 2, "too_close_to_tell": 1}}, "PBE0-D3(BJ) against ωB97M-V": {"on_each_member's_sign": {"agree": 8, "disagree": 0}, "on_each_pair's_order": {"agree": 25, "disagree": 0, "too_close_to_tell": 3}, "mean_difference": 0.229, "mean_absolute_difference_as_percent_of_the_mean_size": 3.0, "mean_absolute_difference_in_changes_between_members_as_percent_of_their_mean_size": 22.0}, "r²SCAN-D4 against ωB97M-V": {"on_each_member's_sign": {"agree": 8, "disagree": 0}, "on_each_pair's_order": {"agree": 25, "disagree": 1, "too_close_to_tell": 2}, "mean_difference": 0.946, "mean_absolute_difference_as_percent_of_the_mean_size": 12.2, "mean_absolute_difference_in_changes_between_members_as_percent_of_their_mean_size": 28.3}, "B2GP-PLYP-D3(BJ) against ωB97M-V": {"on_each_member's_sign": {"agree": 8, "disagree": 0}, "on_each_pair's_order": {"agree": 25, "disagree": 1, "too_close_to_tell": 2}, "mean_difference": 1.57, "mean_absolute_difference_as_percent_of_the_mean_size": 20.3, "mean_absolute_difference_in_changes_between_members_as_percent_of_their_mean_size": 66.9}}}, {"quantity": "the threshold at 0 K of dissociative attachment, with the electron on what remains, in eV", "methods_and_checks": ["A threshold is the least energy that an electron has to bring for the parts at rest, with no barrier or resonance calculated, and a negative one means that the step gives out energy. Single points in PySCF, in a triple-zeta basis with diffuse functions (quadruple zeta for CCSD(T)), on ωB97X-D3(BJ) structures, with a shared spin–orbit shift and, unless the value is vertical, zero-point energy. A member may never have been made. Each ion has the lowest form that any start reached. Other isomers weren't searched for, and may lie lower. Thresholds of attachment aren't checked against measurements."], "members": [{"member": "e⁻ + MnCp(C2H4)(CO)2 → MnCp(CO)2⁻ + C2H4 (L = C2H4, ethylene)", "note": "The double hybrid lies 1.42 eV outside the other functionals' range for this value. Either side may be wrong, as where one determinant describes a species badly. In the reference determinant of B2GP-PLYP-D3(BJ), MnCp(CO)2⁻ is a mixture of spins (⟨S²⟩ is 1.91, against 0.75 for a pure doublet), which makes B2GP-PLYP-D3(BJ) less sure.", "ωB97M-V": -0.07, "PBE0-D3(BJ)": -0.15, "r²SCAN-D4": -0.14, "B2GP-PLYP-D3(BJ)": 1.35}, {"member": "e⁻ + MnCp(CO)2(N2) → MnCp(CO)2⁻ + N2 (L = N2, dinitrogen)", "note": "The double hybrid lies 1.24 eV outside the other functionals' range for this value. Either side may be wrong, as where one determinant describes a species badly. In the reference determinant of B2GP-PLYP-D3(BJ), MnCp(CO)2⁻ is a mixture of spins (⟨S²⟩ is 1.91, against 0.75 for a pure doublet), which makes B2GP-PLYP-D3(BJ) less sure.", "ωB97M-V": -0.41, "PBE0-D3(BJ)": -0.43, "r²SCAN-D4": -0.34, "B2GP-PLYP-D3(BJ)": 0.9}, {"member": "e⁻ + MnCp(CO)2(CNMe) → MnCp(CO)2⁻ + CNMe (L = CNMe, methyl isocyanide)", "note": "The double hybrid lies 1.51 eV outside the other functionals' range for this value. Either side may be wrong, as where one determinant describes a species badly. In the reference determinant of B2GP-PLYP-D3(BJ), MnCp(CO)2⁻ is a mixture of spins (⟨S²⟩ is 1.91, against 0.75 for a pure doublet), which makes B2GP-PLYP-D3(BJ) less sure.", "ωB97M-V": 0.61, "PBE0-D3(BJ)": 0.67, "r²SCAN-D4": 0.74, "B2GP-PLYP-D3(BJ)": 2.25}, {"member": "e⁻ + MnCp(CO)2(PF3) → MnCp(CO)2⁻ + PF3 (L = PF3, trifluorophosphine)", "note": "The double hybrid lies 1.70 eV outside the other functionals' range for this value. Either side may be wrong, as where one determinant describes a species badly. In the reference determinant of B2GP-PLYP-D3(BJ), MnCp(CO)2⁻ is a mixture of spins (⟨S²⟩ is 1.91, against 0.75 for a pure doublet), which makes B2GP-PLYP-D3(BJ) less sure.", "ωB97M-V": 0.63, "PBE0-D3(BJ)": 0.62, "r²SCAN-D4": 0.67, "B2GP-PLYP-D3(BJ)": 2.37}, {"member": "e⁻ + MnCp(CO)2(PH3) → MnCp(CO)2⁻ + PH3 (L = PH3, phosphine)", "note": "The double hybrid lies 1.66 eV outside the other functionals' range for this value. Either side may be wrong, as where one determinant describes a species badly. In the reference determinant of B2GP-PLYP-D3(BJ), MnCp(CO)2⁻ is a mixture of spins (⟨S²⟩ is 1.91, against 0.75 for a pure doublet), which makes B2GP-PLYP-D3(BJ) less sure.", "ωB97M-V": 0.16, "PBE0-D3(BJ)": 0.14, "r²SCAN-D4": 0.13, "B2GP-PLYP-D3(BJ)": 1.82}, {"member": "e⁻ + MnCp(CO)2(NH3) → MnCp(CO)2⁻ + NH3 (L = NH3, ammine)", "note": "The double hybrid lies 1.03 eV outside the other functionals' range for this value. Either side may be wrong, as where one determinant describes a species badly. In the reference determinant of B2GP-PLYP-D3(BJ), MnCp(CO)2⁻ is a mixture of spins (⟨S²⟩ is 1.91, against 0.75 for a pure doublet), which makes B2GP-PLYP-D3(BJ) less sure.", "ωB97M-V": -0.21, "PBE0-D3(BJ)": -0.4, "r²SCAN-D4": -0.42, "B2GP-PLYP-D3(BJ)": 0.83}, {"member": "e⁻ + MnCp(CO)2(NCMe) → MnCp(CO)2⁻ + MeCN (L = NCMe, acetonitrile)", "note": "The double hybrid lies 1.23 eV outside the other functionals' range for this value. Either side may be wrong, as where one determinant describes a species badly. In the reference determinant of B2GP-PLYP-D3(BJ), MnCp(CO)2⁻ is a mixture of spins (⟨S²⟩ is 1.91, against 0.75 for a pure doublet), which makes B2GP-PLYP-D3(BJ) less sure.", "ωB97M-V": -0.15, "PBE0-D3(BJ)": -0.24, "r²SCAN-D4": -0.21, "B2GP-PLYP-D3(BJ)": 1.08}, {"member": "e⁻ + MnCp(CO)2(OH2) → MnCp(CO)2⁻ + H2O (L = OH2, aqua)", "note": "The double hybrid lies 0.92 eV outside the other functionals' range for this value. Either side may be wrong, as where one determinant describes a species badly. In the reference determinant of B2GP-PLYP-D3(BJ), MnCp(CO)2⁻ is a mixture of spins (⟨S²⟩ is 1.91, against 0.75 for a pure doublet), which makes B2GP-PLYP-D3(BJ) less sure.", "ωB97M-V": -0.65, "PBE0-D3(BJ)": -0.91, "r²SCAN-D4": -0.9, "B2GP-PLYP-D3(BJ)": 0.27}], "agreement": {"margin": 0.05, "all methods": {"on_each_member's_sign": {"agree": 3, "disagree": 5}, "on_each_pair's_order": {"agree": 26, "disagree": 2}}, "PBE0-D3(BJ) against ωB97M-V": {"on_each_member's_sign": {"agree": 8, "disagree": 0}, "on_each_pair's_order": {"agree": 26, "disagree": 0, "too_close_to_tell": 2}, "mean_difference": -0.0762, "mean_absolute_difference_as_percent_of_the_mean_size": 25.3, "mean_absolute_difference_in_changes_between_members_as_percent_of_their_mean_size": 22.4}, "r²SCAN-D4 against ωB97M-V": {"on_each_member's_sign": {"agree": 8, "disagree": 0}, "on_each_pair's_order": {"agree": 26, "disagree": 1, "too_close_to_tell": 1}, "mean_difference": -0.0475, "mean_absolute_difference_as_percent_of_the_mean_size": 29.8, "mean_absolute_difference_in_changes_between_members_as_percent_of_their_mean_size": 29.0}, "B2GP-PLYP-D3(BJ) against ωB97M-V": {"on_each_member's_sign": {"agree": 3, "disagree": 5}, "on_each_pair's_order": {"agree": 26, "disagree": 1, "too_close_to_tell": 1}, "mean_difference": 1.37, "mean_absolute_difference_as_percent_of_the_mean_size": 379.2, "mean_absolute_difference_in_changes_between_members_as_percent_of_their_mean_size": 66.8}}}, {"quantity": "the threshold at 0 K of dissociative attachment, with the electron on what is lost, in eV", "methods_and_checks": ["A threshold is the least energy that an electron has to bring for the parts at rest, with no barrier or resonance calculated, and a negative one means that the step gives out energy. Single points in PySCF, in a triple-zeta basis with diffuse functions (quadruple zeta for CCSD(T)), on ωB97X-D3(BJ) structures, with a shared spin–orbit shift and, unless the value is vertical, zero-point energy. A member may never have been made. Each ion has the lowest form that any start reached. Other isomers weren't searched for, and may lie lower. Thresholds of attachment aren't checked against measurements."], "members": [{"member": "e⁻ + MnCp(CO)2(CNMe) → MnCp(CO)2 + CNMe⁻ (as loosely held pieces) (L = CNMe, methyl isocyanide)", "note": "CNMe⁻ has 1 stretched or broken N–C bond (3.40 Å). Without the long bond, its pieces are CN (Hirshfeld charge -0.92) and CH3 (Hirshfeld charge -0.08). So this value isn't comparable with an intact ion's. The methods disagree on the spin of MnCp(CO)2: the singlet is lower in B2GP-PLYP-D3(BJ), by up to 0.07 eV. The relaxed MnCp(CO)2 is taken as the triplet in every method. The double hybrid lies 0.96 eV outside the other functionals' range for this value. Either side may be wrong, as where one determinant describes a species badly. Its own record has more doubts.", "ωB97M-V": 2.04, "PBE0-D3(BJ)": 2.3, "r²SCAN-D4": 2.44, "B2GP-PLYP-D3(BJ)": 3.4}, {"member": "e⁻ + MnCp(CO)2(PF3) → MnCp(CO)2 + PF3⁻ (L = PF3, trifluorophosphine)", "note": "The methods disagree on the spin of MnCp(CO)2: the singlet is lower in B2GP-PLYP-D3(BJ), by up to 0.07 eV. The relaxed MnCp(CO)2 is taken as the triplet in every method. The double hybrid lies 1.25 eV outside the other functionals' range for this value. Either side may be wrong, as where one determinant describes a species badly. Its own record has more doubts.", "ωB97M-V": 2.19, "PBE0-D3(BJ)": 2.14, "r²SCAN-D4": 2.44, "B2GP-PLYP-D3(BJ)": 3.69}], "agreement": {"margin": 0.05, "all methods": {"on_each_member's_sign": {"agree": 2, "disagree": 0}, "on_each_pair's_order": {"agree": 0, "disagree": 1}}, "PBE0-D3(BJ) against ωB97M-V": {"on_each_member's_sign": {"agree": 2, "disagree": 0}, "on_each_pair's_order": {"agree": 0, "disagree": 1}, "mean_difference": 0.105, "mean_absolute_difference_as_percent_of_the_mean_size": 7.3, "mean_absolute_difference_in_changes_between_members_as_percent_of_their_mean_size": 206.7}, "r²SCAN-D4 against ωB97M-V": {"on_each_member's_sign": {"agree": 2, "disagree": 0}, "on_each_pair's_order": {"agree": 0, "disagree": 0, "too_close_to_tell": 1}, "mean_difference": 0.325, "mean_absolute_difference_as_percent_of_the_mean_size": 15.4, "mean_absolute_difference_in_changes_between_members_as_percent_of_their_mean_size": 100.0}, "B2GP-PLYP-D3(BJ) against ωB97M-V": {"on_each_member's_sign": {"agree": 2, "disagree": 0}, "on_each_pair's_order": {"agree": 1, "disagree": 0}, "mean_difference": 1.43, "mean_absolute_difference_as_percent_of_the_mean_size": 67.6, "mean_absolute_difference_in_changes_between_members_as_percent_of_their_mean_size": 93.3}}}]}